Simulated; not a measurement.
{"formula": "Ni3Al", "space_group": "Pm-3m", "property": "pair of antisites", "of": {"defect": "Al and Ni on each other's sites", "charge": 0}, "method": {"name": "r²SCAN supercell, relaxed in a fixed cell", "program": "dft", "known_error": "It wasn't checked against measurement; in seven tests a larger cell changed it by up to 0.34 eV, and may change it by more where the two atoms aren't neighbours or leave their sites."}, "notes": ["Two nearby atoms of unlike elements, from among Al and Ni, were exchanged in a ferromagnetic supercell of 64 atoms that repeats every 10.0 Å, and all atoms were relaxed in the fixed cell.", "The remaining notes are on the crystal's structure and ground state.", "r²SCAN can give a metal moments that are too large, or that the real one lacks, and can choose the wrong order."], "values": {"energy_to_exchange_two_nearby_atoms_eV": 1.09}, "structure": {"cell": {"a": 3.526}, "sites": [["Ni", "3c", 0, 0.5, 0.5], ["Al", "1a", 0, 0, 0]], "relaxed_in": "r²SCAN", "starting_structure": "a calculated one from the Materials Project"}, "ground_state": {"method": "r²SCAN", "program": "dft", "energy_above_hull_meV_per_atom": 0, "magnetic_order": "ferromagnetic"}, "notes_on_the_results": {"notes": ["The pair is Al–Ni (2.49 Å), whose exchange takes 1.09 eV.", "The mean distance to the atoms that were nearest to each site goes from 2.49 to 2.47 Å with Ni on Al's site (11 Ni and 1 Al) and from 2.49 to 2.51 Å with Al on Ni's site (9 Ni and 3 Al, which end at 2.45 to 2.68 Å).", "The exchanged atoms' moments: Ni +0.9 μB, against +0.4 on its own site. Each is counted in a sphere whose size follows the atom's shortest bond, so part of a change can come from that. It changes the crystal's net moment by −0.28 μB.", "A learned potential (PET-OMat) gave DFT its first guess, and found no other low minimum by pushing the atoms around this pair, leaving aside any in which it goes back."]}, "run_times": {"this_property": ["The learned potential PET-OMat, relaxations of a supercell with an antisite pair (64 atoms, 1 defect position): 20 s on 16 vCPUs (AMD EPYC).", "r²SCAN relaxation in a fixed cell, 2 runs (64 atoms, 3×3×3 k-mesh, spin-polarised, 4 steps): 2.0 to 5.1 min each on 16 vCPUs.", "r²SCAN single point, 2 runs (64 atoms, spin-polarised): 1.8 min (3×3×3 k-mesh) and 15 min (6×6×6 k-mesh) on 16 vCPUs.", "r²SCAN single point, 2 runs (4 atoms, spin-polarised): 4 s (432 k-points) and 8 s (3,456 k-points) on 4 vCPUs (AMD EPYC).", "Together these used 6.4 vCPU-hours.", "Its runs, timed or not, include those on the perfect crystal."]}}